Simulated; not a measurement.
{"formula": "CsIBr4", "space_group": "C2/c", "property": "spin–orbit splittings at the band edges", "method": {"name": "r²SCAN with spin–orbit coupling", "program": "dft", "known_error": "In our tests on 11 semiconductors with no atom heavier than tellurium, r²SCAN's split-off energies were typically 5% under the measured ones (in Carrier and Wei, arXiv:cond-mat/0403409), while its gaps are usually too narrow, and its spin splittings have had only one test against measurement (Sakano et al., arXiv:1205.3005)."}, "notes": ["The bands, and so the gap, were made self-consistent with spin–orbit coupling, with no atom moved.", "The crystal has an inversion, which with time reversal keeps every level twofold, so no band's spins are split.", "Coordinates of k are in the reciprocal axes of the conventional cell.", "The remaining notes are on the crystal's structure and ground state.", "The gap of a halide in r²SCAN+rVV10 is typically 25 to 35% too narrow, by our tests."], "structure": {"cell": {"a": 13.093, "b": 6.19, "c": 11.167, "beta": 96.54}, "sites": [["Cs", "4e", 0, 0.2526, 0.25], ["I", "4c", 0.25, 0.25, 0], ["Br", "8f", 0.048, 0.2451, 0.9227], ["Br", "8f", 0.2234, 0.0827, 0.6505]], "relaxed_in": "r²SCAN+rVV10", "starting_structure": "a calculated one from the Alexandria database"}, "values": {"r²SCAN_gap_without_the_coupling_eV": 2.16, "r²SCAN_gap_with_the_coupling_eV": 2.06, "valence_top_at": "Γ", "conduction_bottom_at": "near k = (0.33, 0.29, 0.08)", "valence_spin_splitting_meV": 0, "valence_spin_splitting_coefficient_α_eV_Å": 0, "conduction_spin_splitting_meV": 0, "conduction_spin_splitting_coefficient_α_eV_Å": 0}, "ground_state": {"method": "r²SCAN+rVV10", "program": "dft", "energy_above_hull_meV_per_atom": 0, "magnetic_order": "none"}, "notes_on_the_results": {"notes": ["Without the coupling, neither edge is a threefold level that lies clear of the other bands, so no split-off energy is given."]}, "run_times": {"this_property": ["r²SCAN single point, 2 runs (12 atoms): 13 s (24 k-points) and 50 s (96 k-points) on 4 vCPUs (Intel Xeon).", "r²SCAN single point with band energies, 2 runs (12 atoms, 24 k-points): 8 s (bands at 35 k-points) and 16 s (bands at 64 k-points) on 16 vCPUs (Intel Xeon).", "r²SCAN single point with band energies, 2 runs (12 atoms, 24 k-points): 16 s (bands at 15 k-points) and 48 s (bands at 30 k-points) on 4 vCPUs (Intel Xeon).", "r²SCAN+SOC single point with band energies (12 atoms, 24 k-points, with a search for the band edges over many further k-points): 21 s on 16 vCPUs (Intel Xeon).", "Together these used 20 vCPU-minutes."]}}